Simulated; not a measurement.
{"step": "CH2* → CH* + H*", "face": "C49-TiSi₂(021)", "about": "Part of a network of reactions for the thermal atomic layer deposition of TiSi2 on itself. The slab was cut from the crystal at rev-vdW-DF2's lattice (a = 3.537, b = 13.585, c = 3.572 Å), and is 8.6 Å thick, with its lowest 56% of atoms held and Si outermost. In rev-vdW-DF2 it had the lowest surface energy, by only 0.1%, of 34 endings of 9 low-index faces that aren't polar, each in its smallest cell, at chemical potentials midway between those of the film's equilibria with its two neighbouring solids. In rev-vdW-DF2's tests of this slab with Cl, CO and an adatom, a finer k-mesh than the energies' moved an energy of adsorption by up to 0.010 eV (0.7%), a wider cell (where the site was the same) by 0.01 eV (0.8%), and more held layers by 0.04 eV (3.3%), where the percentages are of those energies' mean size. By rev-vdW-DF2's static energies this ending would take up more Si even at the film's Si-poor limit, so a lone fragment here binds to a face that would probably be partly covered. The solid TiSi2 of a cycle's reactions is the usual form, against which this one's static energy is -0.015 eV an atom in rev-vdW-DF2. The film is taken to be this form of the crystal, though it may grow in another, or be amorphous.", "method": "Plane-wave PAW DFT in our DFT code. rev-vdW-DF2 made the structures and vibrations, from starts that learned potentials proposed, and r²SCAN+rVV10, optB88-vdW and RPBE are single points on those structures. optB88-vdW is close kin to rev-vdW-DF2, so their agreement shows little, and RPBE has no dispersion, so it binds large fragments too weakly. A star marks what is adsorbed. Each fragment is alone in its cell on a clean face, where a film that grows is crowded and rough. Energies are electronic, with no zero-point energy unless they say so. The slab is Ti30Si60, with its lowest 50 atoms held, in a cell of 1.36 nm² by 22.5 Å, with a dipole correction. Its k-mesh is 2×2 shifted for structures and 3×3 for energies, which are extrapolated from a Gaussian smearing of 0.2 eV. Each energy had a search for lower electronic states. rev-vdW-DF2's also tested for a magnet, and the other methods have spin only where it found one. Wavenumbers are with the slab held still, so by the reduced mass the stretch of a bond to one of its atoms is too low, by up to about half where that atom is much the lighter. Reactants and products are each at their lowest found, and apart, from runs that aren't among those timed here. Atoms count as bonded within 1.22 times the sum of their covalent radii plus 0.1 Å, and hollows of different stacking aren't told apart.", "search": "The learned potential PET-MAD began 18 scans and 40 guesses with the bonds half made, and refined the lowest, which it also tried at 24 other places. Another learned potential climbed from 32 copies of the lowest tops. DFT tried 4 of the lowest paths, and a lower one may exist. Moves between sites and conformers are taken to be faster than the step. One calculator jumped between all these structures, which is the likely cause of any warning on its trajectory's energy.", "known_errors": ["Against 15 barriers of small molecules on Ru, Rh, Ir and NiAl, derived from measurements (three are those of functionals that match molecular beams, one of them RPBE), the mean absolute error was 0.41 eV (46% of the mean size) in rev-vdW-DF2, 0.50 (55%) in r²SCAN+rVV10, 0.35 (39%) in optB88-vdW and 0.16 (18%) in RPBE. On average rev-vdW-DF2 put the 7 from the gas 0.56 eV (77%) too low, the 5 splittings on the surface 0.29 eV (31%) too low and the 3 recombinations 0.28 eV (22%) too high. In rev-vdW-DF2, 29 differences between them of over 0.2 eV (0.87 on average) were 58% off, and 86% had the right sign. So rev-vdW-DF2 missed our pass mark (0.2 eV and 25%, with differences under 50% off and 85% right in sign). RPBE met it. Trends between faces are barely tested. No measured case had a halogen, a precursor or a large ligand, or was on Mo or a silicide.", "A random 162 steps were searched again on PET-MAD alone, about three times as hard and from another seed. In rev-vdW-DF2 its top was over 0.1 eV lower (about 14% of a typical barrier) in 24, and that much higher in 11. Only 10 of the lower ones were converged saddles that lead to the products, and those were at most 0.5 eV lower.", "As a test of the program alone, VASP made r²SCAN+rVV10 single points on the same structures for 1099 steps of smaller fragments without spin. Its barriers differed from our DFT code's by a mean 0.004 eV (0.6% of their mean size), and by at most 0.03."], "outcome": "The top is a saddle that was converged on DFT's forces, with a negative curvature along its mode. DFT relaxations from its two sides gave the structures before and after it. Those could stop at 0.05 eV/Å, so either may be a shelf and no true minimum.", "top_above_the_reactants_eV": {"rev-vdW-DF2": 0.75, "r²SCAN+rVV10": 0.84, "optB88-vdW": 0.82, "RPBE": 0.87, "range": "0.12 eV, 15% of their mean size (0.09 eV without RPBE)"}, "reaction_energy_eV": {"rev-vdW-DF2": -0.33, "r²SCAN+rVV10": -0.45, "optB88-vdW": -0.29, "RPBE": -0.23, "range": "0.22 eV, 68% of their mean size (0.16 eV without RPBE)", "signs": "agree"}, "rates": {"about": "By transition-state theory, at kT/h over the highest in free energy of the top and the two sides, with no tunnelling, diffusion or count of equivalent paths. Where two fragments meet, a constant is per site, and is to be multiplied by both coverages. The adsorbate's atoms vibrate harmonically on a rigid slab, with imaginary modes and those under 50 cm⁻¹ raised to that, which understates the entropy of what is loosely bound.", "°C": [200, 300, 400], "forward": {"rev-vdW-DF2_zero_point_change_to_the_top_eV": -0.14, "rev-vdW-DF2_prefactor_over_the_top_at_300_°C_per_s": "5.5e+12", "log10_rate_constant_per_s": {"rev-vdW-DF2": [6.2, 7.3, 8.2], "r²SCAN+rVV10": [5.2, 6.6, 7.5], "optB88-vdW": [5.4, 6.7, 7.7], "RPBE": [4.9, 6.3, 7.3], "range": [1.3, 1.0, 0.9], "range_without_RPBE": [1.0, 0.7, 0.7]}}, "backward": {"rev-vdW-DF2_zero_point_change_to_the_top_eV": -0.04, "rev-vdW-DF2_prefactor_over_the_top_at_300_°C_per_s": "6.8e+12", "log10_rate_constant_per_s": {"rev-vdW-DF2": [1.6, 3.6, 5.0], "r²SCAN+rVV10": [-0.6, 1.8, 3.5], "optB88-vdW": [1.4, 3.4, 4.8], "RPBE": [1.4, 3.5, 4.9], "range": [2.2, 1.8, 1.5], "range_without_RPBE": [2.2, 1.8, 1.5]}}}, "in_rev-vdW-DF2": {"apart": {"CH2*": "C to 1 Si and 1 Ti", "CH*": "C to 2 Si and 2 Ti", "H*": "H to 1 Si"}, "along_the_path": {"before": {"eV_against_the_top_on_the_structures_mesh": -0.57, "parting_C1–H2_Å": 1.11, "bonded": "C to 1 Si and 2 Ti"}, "top": {"eV_against_the_top_on_the_structures_mesh": 0.0, "parting_C1–H2_Å": 1.64, "bonded": "C to 1 Si and 2 Ti; H to 1 Si and 1 Ti"}, "after": {"eV_against_the_top_on_the_structures_mesh": -0.26, "parting_C1–H2_Å": 2.52, "bonded": "C to 1 Si and 2 Ti; H to 1 Si"}}, "at_the_top": {"bonds_to_the_slab_Å": {"C1–Si(s)": [1.83], "C1–Ti(s)": [2.23, 2.24], "H2–Si(s)": [1.79], "H2–Ti(s)": [1.87]}, "own_bonds_Å": {"C1–H3": 1.1}, "bader_charge_e": -1.56, "bader_charges_e": {"C1": -1.37, "H2": -0.25, "H3": 0.06}, "work_function_eV": {"clean": 4.95, "with_it": 4.83}, "d_band_centre_of_the_bonded_atoms_when_clean_eV": 1.01, "largest_move_of_a_slab_atom_Å": 0.23, "wavenumbers_cm-1": "926i 308 376 600 647 800 930 1388 3036", "structure_Å": "C1 0.00 0.00 0.50; H2 -1.62 -0.20 0.41; H3 -0.08 -0.39 1.52; Ti(s) -1.31 0.99 -1.00; Ti(s) 1.20 -1.18 -0.96; Si(s) 1.14 1.38 0.10; Si(s) -3.05 -0.92 -0.39"}}, "run_times": ["a search for a fragment's poses with the learned potential PET-MAD (93 atoms): 88 s on 16 vCPUs (Intel Xeon).", "a search for a step's saddles with the learned potential PET-MAD (93 atoms): 853 s on 16 vCPUs (AMD EPYC).", "rev-vdW-DF2 search for a saddle and its ends in our DFT code, with the learned potential PET-MAD choosing the steps, 2 runs (93 atoms): 299 to 595 s each on 16 vCPUs (AMD EPYC).", "rev-vdW-DF2 relaxation of a slab in our DFT code (90 atoms): 52 s on 16 vCPUs (Intel Xeon).", "rev-vdW-DF2 single point on a slab in our DFT code, with a search for lower electronic states, 3 runs (90 to 93 atoms): 19 to 386 s each on 16 vCPUs (AMD EPYC, Intel Xeon).", "r²SCAN+rVV10 single point on a slab in our DFT code, with a search for lower electronic states, 2 runs (90 to 93 atoms): 199 to 239 s each on 16 vCPUs (Intel Xeon).", "optB88-vdW single point on a slab in our DFT code, with a search for lower electronic states, 2 runs (90 to 93 atoms): 46 to 54 s each on 16 vCPUs (AMD EPYC, Intel Xeon).", "RPBE single point on a slab in our DFT code, with a search for lower electronic states, 2 runs (90 to 93 atoms): 35 to 59 s each on 16 vCPUs (AMD EPYC, Intel Xeon).", "searches for saddles and their ends with a learned potential, and not DFT (93 atoms): 16 s on one shared H100.", "rev-vdW-DF2 force constants of an adsorbate by finite differences in our DFT code (93 atoms): 258 s on 16 vCPUs (AMD EPYC)."]}